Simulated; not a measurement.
{"formula": "NaPb2MoF8", "space_group": "P2/m", "property": "magnetic ground state among collinear orders", "method": {"name": "r²SCAN+U (U = 2.7 eV on Mo)", "program": "dft", "known_error": "On oxides and halides with a U in our tests, it told rightly whether a magnet has a net moment or is an antiferromagnet in 158 of 184, missed measured ordered moments by 0.3 μB on average, and gave an order to 10 of 11 that really have none. Its competing phases and elements may have used any of our builds. Put on one zero, their energies agreed within 0.13 meV per atom in nine of ten, but about one magnetic run in fifty ended in another state."}, "notes": ["The moments are spins alone, and a site's is that within a sphere whose radius is about 0.4 of its atom's shortest bond. That holds only a third to three quarters of a 4d or 5d ion's spin.", "The values with spin–orbit coupling rest on a further run, with no atom moved and the spins started along c. All the others leave it out.", "The gap in r²SCAN+U may be too narrow, but a U on Mo or W can also open a gap in a crystal that is really a metal."], "caution": "Some of these results are doubtful; see the notes after them.", "values": {"magnetic_order": "antiferromagnetic", "kind_of_order_is_decided_in_this_method": true, "net_moment_μB_per_formula_unit": 0.0, "site_moments_μB": {"Mo": [1.76, -1.76]}, "with_spin_orbit": {"sizes_of_spin_moments_μB": {"Mo": 1.75}}, "without_it_on_the_same_k_points": {"sizes_of_spin_moments_μB": {"Mo": 1.76}}, "list_of_orders": [{"order": "the ground state's order (spins opposed in all of the Mo–Mo pairs at 4.35 Å, all at 5.64 Å and all at 7.73 Å)", "energy_meV_per_magnetic_atom": -5.0}, {"order": "spins opposed in all of the Mo–Mo pairs at 4.35 Å, all at 5.64 Å and none at 7.73 Å", "energy_meV_per_magnetic_atom": -5.0}, {"order": "spins opposed in all of the Mo–Mo pairs at 4.35 Å, none at 5.64 Å and all at 7.73 Å", "energy_meV_per_magnetic_atom": -4.9}, {"order": "spins opposed in all of the Mo–Mo pairs at 4.35 Å, none at 5.64 Å and none at 7.73 Å", "energy_meV_per_magnetic_atom": -4.9}, {"order": "parallel spins", "energy_meV_per_magnetic_atom": 0}]}, "structure": {"cell": {"a": 4.346, "b": 7.735, "c": 5.638, "beta": 95.47}, "sites": [["Na", "1a", 0, 0, 0], ["Pb", "2l", 0.5, 0.2476, 0.5], ["Mo", "1b", 0, 0.5, 0], ["F", "2m", 0.4288, 0, 0.25], ["F", "2n", 0.4141, 0.5, 0.2115], ["F", "4o", 0.0597, 0.29, 0.7706]], "relaxed_in": "r²SCAN+U (U = 2.7 eV on Mo)", "starting_structure": "a calculated one from the Alexandria database"}, "ground_state": {"method": "r²SCAN+U", "program": "dft", "energy_above_hull_meV_per_atom": 44}, "notes_on_the_results": {"notes": ["By their coarse meshes of k-points, the list's energies can be several meV off.", "Spins are opposed in all of the Mo–Mo pairs at 4.35 Å and in all at 5.64 Å. The spins form alternating (1 1 −1) layers, 3.3 Å apart.", "This is the lowest state found from nine collinear starts. The list's distances and energies, per Mo, are from rougher runs with fewer k-points, on the structure relaxed from parallel spins. With the two compared states relaxed and with the full k-points, this state lies 5.1 meV per Mo below parallel spins. The list leaves out further states, from 0.0 up."]}}